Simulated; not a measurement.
{"formula": "Cs3Na2Cl5", "space_group": "Immm", "property": "relaxed structure and formation energy", "method": {"name": "r²SCAN+rVV10", "program": "dft"}, "notes": ["A learned potential took the relaxation's first steps, and DFT finished it. No distortion of lower symmetry was looked for, except any that an order of spins or orbitals brings, so the crystal may be unstable against one.", "The hull is built from a list of measured and predicted phases of these elements, in the same method. Most of those were relaxed by a learned potential and then loosely by DFT, which in a few left the potential's cell as it was.", "A label such as Cs1 counts that element's sites, in the structure's order.", "The formation energy is relative to bcc Cs, bcc Na and Cl₂ molecules.", "Our list of phases has no other structure of this formula, so none was compared.", "The gap of a halide in r²SCAN+rVV10 is typically 25 to 35% too narrow, by our tests."], "values": {"formation_energy_eV_per_atom": -2.24, "energy_above_hull_meV_per_atom": 24, "cohesive_energy_eV_per_atom": 3.36, "band_gap_eV": 5.5, "gap_is_direct": true, "least_direct_gap_eV": 5.5, "density_g_per_cm3": 3.36, "volume_Å3_per_atom": 30.76, "magnetic_order": "none", "dimensions_of_bonding": 3, "is_polar": false, "nearest_neighbours_Å": {"Na–Cl": 2.68, "Cs–Cl": 3.5}, "neighbours": {"Cs1": "8 Cl (4 at 3.52 and 4 at 3.58 Å) [CsCl₈ cube]", "Cs2": "8 Cl (2 at 3.50, 4 at 3.52 and 2 at 3.60 Å) [CsCl₈ cube]", "Na": "5 Cl (1 at 2.68, 2 at 2.70 and 2 at 2.81 Å) [NaCl₅ trigonal bipyramid]", "Cl1": "8 Cs (4 at 3.52 and 4 at 3.60 Å)", "Cl2": "4 Na (2 at 2.70 and 2 at 2.81 Å) and 2 Cs at 3.50 Å", "Cl3": "1 Na at 2.68 Å and 6 Cs (4 at 3.52 and 2 at 3.58 Å)"}, "shortest_distances_of_other_pairs_Å": {"Na–Na": 3.95}, "lowest_mixture_of_other_formulas": [{"formula": "CsCl", "space_group": "Pm-3m", "share_of_atoms": 0.6, "formation_energy_eV_per_atom": -2.341, "structure_is_from": "the Materials Project"}, {"formula": "NaCl", "space_group": "Fm-3m", "share_of_atoms": 0.4, "formation_energy_eV_per_atom": -2.147, "structure_is_from": "the Materials Project"}], "energy_above_that_mixture_meV_per_atom": 24}, "structure": {"cell": {"a": 4.23, "b": 5.622, "c": 25.866}, "sites": [["Cs", "2a", 0, 0, 0], ["Cs", "4j", 0.5, 0, 0.3874], ["Na", "4j", 0.5, 0, 0.2152], ["Cl", "2c", 0.5, 0.5, 0], ["Cl", "4i", 0, 0, 0.2798], ["Cl", "4j", 0.5, 0, 0.1114]], "relaxed_in": "r²SCAN+rVV10", "before_relaxation": {"source": "a calculated one, made by putting other elements into a structure from the Materials Project or the Crystallography Open Database and relaxing it with the learned potential PET-OMat", "space_group": "Immm", "cell": {"a": 4.37, "b": 5.757, "c": 26.63}, "sites": [["Cs", "2a", 0, 0, 0], ["Cs", "4j", 0.5, 0, 0.3852], ["Na", "4j", 0.5, 0, 0.2159], ["Cl", "2c", 0.5, 0.5, 0], ["Cl", "4i", 0, 0, 0.2784], ["Cl", "4j", 0.5, 0, 0.1135]]}}, "notes_on_the_results": {"notes": ["Through its 5 Cl, Na shares edges with 4 Na, and corners with 4 Na (Na–Cl–Na 103 to 175°). That count leaves out Cs.", "The relaxed crystal is itself among the listed phases, one built by analogy.", "No moments survive from a start with parallel spins.", "The band gap is direct, at Γ."], "on_the_method": {"known_error": "On compounds with a large volume per atom in our tests, it missed measured formation enthalpies by 0.06 eV per atom and volumes by 1.7% on average. Its competing phases and elements may have used any of our builds. Put on one zero, their energies agreed within 0.13 meV per atom in nine of ten, but about one magnetic run in fifty ended in another state."}}, "run_times": {"relaxation_and_ground_state": ["The learned potential PET-MAD, first guess at the structure, which DFT may not use (10 atoms): 11 s on 4 vCPUs (Intel Xeon).", "r²SCAN+rVV10 single point, 2 runs (10 atoms): 12 s (144 k-points) and 21 s (40 k-points, spin-polarised) on 4 vCPUs (Intel Xeon).", "r²SCAN+rVV10 relaxation (10 atoms, 40 k-points, 5 steps): 15 s on 4 vCPUs (Intel Xeon).", "r²SCAN+rVV10 single point with band energies (10 atoms, 40 k-points, bands at 50 k-points): 6 s on 16 vCPUs (Intel Xeon).", "r²SCAN+rVV10 single point with band energies (10 atoms, 40 k-points, bands at 4 k-points): 13 s on 4 vCPUs (Intel Xeon).", "Together these used 6.4 vCPU-minutes."]}}